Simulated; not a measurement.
{"formula": "ZrSeS", "space_group": "P2_1/m", "property": "effective masses", "method": {"name": "r²SCAN+rVV10 without spin–orbit coupling or phonons, as the bare bands' conductivity masses, averaged over each edge's carriers at 300 K", "program": "The DFT code and BoltzTraP2 26.3.1", "known_error": "In our tests against HSE06 with spin–orbit coupling, r²SCAN's mean masses were 8% off for the electrons of 12 semiconductors and 13% off for the holes of nine, which were mostly too light."}, "notes": ["The layers lie in the ab plane.", "A carrier's mass is the harmonic mean over directions.", "The distance to the next band is the least at one k-point, among the states within 0.1 eV of the edge.", "Coordinates of k are in the reciprocal axes of the conventional cell."], "caution": "The crystal's structure or ground state is in some doubt; see the notes after the results.", "values": {"electron_mass_mₑ": 0.74, "electron_masses_by_direction_mₑ": {"at 9° from the normal to the bc plane": 0.5, "along b": 0.64, "at 9° from c": 2.0}, "electron_mass_within_layers_mₑ": 0.57, "electron_density_of_states_mass_mₑ": 1.5, "effective_density_of_conduction_states_at_300_K_per_cm3": 4.7e+19, "conduction_bottom_at": "near k = (0.5, 0.47, −0.5)", "distance_to_the_next_conduction_band_eV": 0.0, "hole_mass_mₑ": 0.72, "hole_masses_by_direction_mₑ": {"along c": 0.31, "along b": 2.1, "along a": 2.4}, "hole_mass_within_layers_mₑ": 2.3, "hole_density_of_states_mass_mₑ": 2.5, "effective_density_of_valence_states_at_300_K_per_cm3": 9.9e+19, "valence_top_at": "near k = (0.13, 0, 0.01)", "distance_to_the_next_valence_band_eV": 0.0}, "structure": {"cell": {"a": 6.459, "b": 3.732, "c": 6.075, "beta": 90.66}, "sites": [["Zr", "2e", 0.2452, 0.25, 0.0046], ["Se", "2e", 0.5866, 0.25, 0.2603], ["S", "2e", 0.9141, 0.25, 0.7647]], "relaxed_in": "r²SCAN+rVV10", "starting_structure": "a calculated one from the Alexandria database"}, "ground_state": {"method": "r²SCAN+rVV10", "program": "dft", "energy_above_hull_meV_per_atom": 2, "magnetic_order": "none"}, "notes_on_the_results": {"notes": ["The remaining notes are on the crystal's structure and ground state.", "At its size, the gap in r²SCAN+rVV10 is typically 20 to 40% too narrow, by our tests, and can be under half the real one."]}, "run_times": {"this_property": ["r²SCAN+rVV10 single point with band energies, 2 runs (6 atoms, 168 k-points): 8 s (bands at 2 k-points) and 10 s (bands at 104 k-points) on 4 vCPUs (AMD EPYC).", "r²SCAN+rVV10 single point with band energies, 4 runs (6 atoms, 168 k-points): from 8 s (bands at 320 k-points) to 13 s (bands at 249 k-points) on 16 vCPUs, summing to 39 s.", "BoltzTraP2, band interpolation and Boltzmann transport (6 atoms, 5 bands, 613 irreducible k-points): 7 s on 4 vCPUs (AMD EPYC).", "Together these used 12 vCPU-minutes."]}}